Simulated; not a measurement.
{"formula": "TiSi2", "space_group": "Fddd", "property": "relaxed structure and ground state", "method": {"name": "PBE+D3", "program": "dft", "in_general": "The crystal is relaxed with density functional theory in a plane-wave PAW code, using PBE+D3, with spin. That is PBE, a GGA functional, with the D3(BJ) correction for dispersion forces. DFT starts from a learned potential's guess (PET-MAD or PET-OMat) where that lies near the starting structure, and from the starting structure too where the guess goes far. A few collinear magnetic orders are tried wherever a moment survives, and the relaxation keeps the starting symmetry unless such an order lowers it. All this is at 0 K, for perfectly ordered crystals, without zero-point energy, spin–orbit coupling or a Hubbard U."}, "values": {"volume_Å3_per_atom": 13.56, "density_g_per_cm3": 4.25, "formation_energy_eV_per_atom": -0.684, "band_gap_eV": 0.0, "magnetic_order": "none"}, "structure": {"origin_choice": 2, "cell": {"a": 4.732, "b": 8.126, "c": 8.467}, "sites": [["Ti", "8a", 0.125, 0.125, 0.125], ["Si", "16f", 0.125, 0.4616, 0.125]], "relaxed_in": "PBE+D3", "starting_structure": "a measured one from the Crystallography Open Database", "before_relaxation": {"space_group": "Fddd", "origin_choice": 2, "cell": {"a": 4.8, "b": 8.268, "c": 8.552}, "sites": [["Ti", "8a", 0.125, 0.125, 0.125], ["Si", "16f", 0.125, 0.4617, 0.125]]}}, "measured": ["Measured at an unlisted temperature: a = 4.800 Å, b = 8.268 Å and c = 8.552 Å (Materials Research Society Symposia Proceedings 646 N4.3.1, 2001; COD 1532210). The relaxed volume is 4.1% smaller. In the measured cell, the relaxed fractional coordinates put every atom within 0.01 Å of its measured place."], "notes_on_the_results": {"notes": ["Relaxed TiSi₂: space group Fddd, 6 atoms in the primitive cell, 13.56 Å³ per atom, 4.25 g/cm³", "Neighbours: Ti has 10 Si (4 at 2.52, 4 at 2.71 and 2 at 2.73 Å) and 4 Ti at 3.16 Å. Si has 5 Si (2 at 2.50, 1 at 2.66 and 2 at 2.75 Å) and 5 Ti (2 at 2.52, 2 at 2.71 and 1 at 2.73 Å).", "Formation energy: −0.684 eV per atom, from ω-Ti (space group P6/mmm; PBE+D3 puts this form 15 meV per atom lower than hcp Ti) and Si (space group Fd-3m).", "Magnetism: no moments. No lower state came from starting with parallel spins.", "Band gap (PBE+D3): none, so it is a metal. The density of states at the Fermi level, averaged over about 0.1 eV, is 0.37 per eV per atom."]}, "run_times": {"this_calculation": ["PBE+D3 single point, 5 runs (6 atoms): from 3 s (432 k-points, light settings) to 11 s (432 k-points, spin-polarised, light settings) on 4 vCPUs (Intel Xeon), summing to 32 s.", "PBE+D3 relaxation (6 atoms, 8×8×8 k-mesh, 7 steps): 27 s on 4 vCPUs (Intel Xeon).", "PBE+D3 relaxation (6 atoms, 1,080 k-points, 4 steps): 6 s on 16 vCPUs (AMD EPYC).", "PBE+D3 single point with band energies (6 atoms, 576 k-points, bands at 428 k-points): 5 s on 4 vCPUs (AMD EPYC).", "s-dftd3, D3 dispersion energies at several volumes (6 atoms): 1 s on 4 vCPUs (Intel Xeon).", "Together these used 5.9 vCPU-minutes."]}}